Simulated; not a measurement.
{"step": "Rh(hfac)(CO)2* + O* → Rh(CO)2* + CF3C(O)2CHC(CF3)O*", "abbreviations": {"hfac": "hexafluoroacetylacetonate, C5HO2F6"}, "face": "Rh(211)", "about": "Part of a network of reactions for the thermal atomic layer deposition of Rh on itself. The slab was cut from the crystal at rev-vdW-DF2's lattice (a = 3.811 Å), and is 8.4 Å thick, with its lowest 50% of atoms held. It has (111) terraces three atoms wide, between (100) steps. In rev-vdW-DF2's tests of this slab with Cl, CO and an adatom, a finer k-mesh than the energies' moved an energy of adsorption by up to 0.02 eV (1.3%), a wider cell (where the site was the same) by 0.006 eV (0.4%), and more held layers by 0.03 eV (1.7%), where the percentages are of those energies' mean size. The clean slab has no moment in rev-vdW-DF2, but r²SCAN+rVV10 has a magnetic state that is 2 meV an atom lower, which isn't used.", "method": "Plane-wave PAW DFT in our DFT code. rev-vdW-DF2 made the structures and vibrations, from starts that learned potentials proposed, and r²SCAN+rVV10, optB88-vdW and RPBE are single points on those structures. optB88-vdW is close kin to rev-vdW-DF2, so their agreement shows little, and RPBE has no dispersion, so it binds large fragments too weakly. A star marks what is adsorbed. Each fragment is alone in its cell on a clean face, where a film that grows is crowded and rough. Energies are electronic, with no zero-point energy unless they say so. The slab is Rh120, with its lowest 60 atoms held, in a cell of 1.78 nm² by 25 Å, with a dipole correction. Its k-mesh is 2×2 shifted for structures and 2×2 shifted for energies, which are extrapolated from a Gaussian smearing of 0.2 eV. Each energy had a search for lower electronic states. rev-vdW-DF2's also tested for a magnet, and the other methods have spin only where it found one. Wavenumbers are with the slab held still, so by the reduced mass the stretch of a bond to one of its atoms is too low, by up to about half where that atom is much the lighter. Reactants and products are each at their lowest found, and apart, from runs that aren't among those timed here. For a metal complex that any cycle doses, a whole silane, H2, O2, O3 and N2O, that is only among the forms in which it lands from the gas. Atoms count as bonded within 1.22 times the sum of their covalent radii plus 0.1 Å, and hollows of different stacking aren't told apart.", "search": "The learned potential PET-MAD began 64 scans, and refined the lowest, which it also tried at 24 other places. Another learned potential climbed from 32 copies of the lowest tops. DFT tried 2 of the lowest paths, and a lower one may exist. Moves between sites and conformers are taken to be faster than the step. One calculator jumped between all these structures, which is the likely cause of any warning on its trajectory's energy.", "known_errors": ["Against 15 barriers of small molecules on Ru, Rh, Ir and NiAl, derived from measurements (three are those of functionals that match molecular beams, one of them RPBE), the mean absolute error was 0.41 eV (46% of the mean size) in rev-vdW-DF2, 0.50 (55%) in r²SCAN+rVV10, 0.35 (39%) in optB88-vdW and 0.16 (18%) in RPBE. On average rev-vdW-DF2 put the 7 from the gas 0.56 eV (77%) too low, the 5 splittings on the surface 0.29 eV (31%) too low and the 3 recombinations 0.28 eV (22%) too high. In rev-vdW-DF2, 29 differences between them of over 0.2 eV (0.87 on average) were 58% off, and 86% had the right sign. So rev-vdW-DF2 missed our pass mark (0.2 eV and 25%, with differences under 50% off and 85% right in sign). RPBE met it. Trends between faces are barely tested. No measured case had a halogen, a precursor or a large ligand, or was on Mo or a silicide.", "In all 26 whole reactions that were checked against tabulated enthalpies (of metal halides, carbonyls and RuO₄), all four methods put the way from the gaseous precursor to the film too far uphill, by a mean 1.6 to 1.9 eV a molecule (47% to 57% of the mean size). Their spread doesn't show this error, and how it's shared among the steps is unknown.", "A random 162 steps were searched again on PET-MAD alone, about three times as hard and from another seed. In rev-vdW-DF2 its top was over 0.1 eV lower (about 14% of a typical barrier) in 24, and that much higher in 11. Only 10 of the lower ones were converged saddles that lead to the products, and those were at most 0.5 eV lower.", "As a test of the program alone, VASP made r²SCAN+rVV10 single points on the same structures for 1099 steps of smaller fragments without spin. Its barriers differed from our DFT code's by a mean 0.004 eV (0.6% of their mean size), and by at most 0.03."], "outcome": "On the lowest proposed path DFT couldn't converge this step's saddle, so the barrier is only an estimate, which may be too high or too low. The top is no stationary point: DFT relaxed it with its reacting coordinates held where PET-MAD's path was highest, and with springs on any other bond within the adsorbate that was about to part. ", "reaction_energy_eV": {"rev-vdW-DF2": 0.49, "r²SCAN+rVV10": 0.23, "optB88-vdW": 0.68, "RPBE": 1.14, "range": "0.91 eV, 143% of their mean size (0.45 eV without RPBE)", "signs": "agree"}, "in_rev-vdW-DF2": {"apart": {"Rh(hfac)(CO)2*": "Rh to 5 Rh; C to 1 Rh (×4); O to 1 Rh", "O*": "O to 2 Rh", "Rh(CO)2*": "Rh to 5 Rh; C to 2 Rh; C to 1 Rh", "CF3C(O)2CHC(CF3)O*": "O to 2 Rh (×3); C to 1 Rh (×2)"}, "at_the_top": {"bonds_to_the_slab_Å": {"Rh1–Rh(s)": [2.66, 2.74, 2.84, 2.96, 3.04], "C2–Rh(s)": [1.94], "C4–Rh(s)": [2.02], "C8–Rh(s)": [2.19], "C10–Rh(s)": [2.28], "O11–Rh(s)": [2.1], "O20–Rh(s)": [2.02, 2.02, 2.07]}, "own_bonds_Å": {"Rh1–C2": 2.07, "C2–O3": 1.17, "Rh1–C4": 1.96, "C4–O5": 1.18, "Rh1–O6": 2.2, "O6–C7": 1.25, "C7–C8": 1.45, "C8–C10": 1.47, "C10–O11": 1.28, "C10–C12": 1.54, "C12–F13": 1.36, "C12–F14": 1.35, "C12–F15": 1.35, "C7–C16": 1.56, "C16–F17": 1.34, "C16–F18": 1.38, "C16–F19": 1.35, "Rh1–O20": 2.15}, "bader_charge_e": -1.45, "bader_charges_e": {"Rh1": 0.58, "C2": 0.86, "O3": -1.06, "C4": 0.84, "O5": -1.06, "O6": -1.11, "C7": 0.88, "C8": -0.11, "C10": 0.72, "O11": -1.0, "C12": 1.75, "F13": -0.61, "F14": -0.63, "F15": -0.63, "C16": 1.73, "F17": -0.64, "F18": -0.64, "F19": -0.61, "O20": -0.79}, "work_function_eV": {"clean": 5.14, "with_it": 5.76}, "d_band_centre_of_the_bonded_atoms_when_clean_eV": -1.74, "largest_move_of_a_slab_atom_Å": 0.13, "wavenumbers_cm-1": "29 33 38 41 46 55 59 70 79 85 96 113 119 148 164 194 195 206 217 250 274 285 296 317 337 362 370 378 392 405 414 430 431 443 448 473 495 540 559 602 627 663 707 767 811 891 993 1034 1056 1068 1110 1134 1178 1217 1368 1408 1498 1816 1841 3045"}}, "notes": ["Whatever has over nine atoms other than H is in a wider cell than the rest. Each energy is taken against its own cell's clean slab.", "Another path has a saddle in rev-vdW-DF2, at +0.75 eV from this top."], "run_times": ["a search for a fragment's poses with the learned potential PET-MAD (139 atoms): 3,197 s on 16 vCPUs (Intel Xeon).", "a search for a step's saddles with the learned potential PET-MAD (140 atoms): 6,742 s on 16 vCPUs (AMD EPYC).", "rev-vdW-DF2 search for a saddle and its ends in our DFT code, with the learned potential PET-MAD choosing the steps (140 atoms): 16,360 s on 16 vCPUs (AMD EPYC).", "rev-vdW-DF2 relaxation of a slab in our DFT code (120 atoms): 124 s on 16 vCPUs (AMD EPYC).", "rev-vdW-DF2 single point on a slab in our DFT code, with a search for lower electronic states, 3 runs (120 to 140 atoms): 351 to 1,838 s each on 16 vCPUs (Intel Xeon).", "r²SCAN+rVV10 single point on a slab in our DFT code, with a search for lower electronic states, 2 runs (120 to 140 atoms): 295 to 1,451 s each on 16 vCPUs (AMD EPYC, Intel Xeon).", "optB88-vdW single point on a slab in our DFT code, with a search for lower electronic states, 2 runs (120 to 140 atoms): 85 to 179 s each on 16 vCPUs (AMD EPYC).", "RPBE single point on a slab in our DFT code, with a search for lower electronic states, 2 runs (120 to 140 atoms): 131 to 174 s each on 16 vCPUs (AMD EPYC, Intel Xeon).", "searches for saddles and their ends with a learned potential, and not DFT (140 atoms): 22 s on one shared H100.", "rev-vdW-DF2 force constants of an adsorbate by finite differences in our DFT code, 4 runs (140 atoms): 1,459 to 8,860 s each on 16 vCPUs (AMD EPYC, Intel Xeon)."]}